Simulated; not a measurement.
{"formula": "(NH4)2CuBr4·2H2O", "space_group": "P4_2/mnm", "property": "refractive index and optical absorption", "method": {"name": "r²SCAN+rVV10 by independent particles, moved to HSE06's gap, without excitons, local fields, phonons or spin–orbit coupling", "program": "dft", "known_error": "We have no test on magnets, and in our tests on 54 other crystals with direct gaps over 1.2 eV, it missed the refractive index measured below the gap by 3% on average."}, "notes": ["In a magnet one shift for all transitions is crude, and those within an ion's own shell, which colour many such crystals, are missing.", "The onsets share the error of HSE06's gap. In our tests on nine magnetic oxides of copper, HSE06's gap was always wider than the measured one, by 1.4 eV on average.", "Coordinates of k are in the reciprocal axes of the conventional cell.", "The remaining notes are on the crystal's structure and ground state.", "r²SCAN binds monovalent Cu in oxides too weakly against divalent Cu and the metal, by about 0.1 eV for each Cu atom in our test against measurement. So it makes Cu₂O unstable against CuO and Cu, though the real one is stable. r²SCAN binds monovalent Cu in halides too weakly against divalent Cu and the metal, by 0.3 to 0.5 eV for each Cu atom in our tests against measurement. So it makes the real CuCl, CuBr and CuI unstable, and halides with less Cu too stable.", "Without a U, the gap in r²SCAN+rVV10 of a compound with moments on an open d shell can be several times too narrow.", "r²SCAN+rVV10 can choose the wrong magnetic order, or give one to a crystal that really has none."], "structure": {"cell": {"a": 7.852, "c": 8.204}, "sites": [["N", "4d", 0, 0.5, 0.25], ["H", "8j", 0.0716, 0.0716, 0.3055], ["H", "16k", 0.0794, 0.5718, 0.1777], ["Cu", "2a", 0, 0, 0], ["O", "4e", 0, 0, 0.2361], ["Br", "4f", 0.2181, 0.2181, 0], ["Br", "4g", 0.2792, 0.7208, 0]], "relaxed_in": "r²SCAN+rVV10", "starting_structure": "a measured one from the Crystallography Open Database"}, "values": {"refractive_index_at_long_wavelengths": 1.76, "electronic_permittivity": 3.09, "refractive_index_at_589_nm": 1.81, "refractive_index_at_589_nm_by_polarisation": {"across c": 1.84, "along c": 1.76}, "birefringence_at_long_wavelengths": 0.06, "birefringence_at_589_nm": 0.078, "abbe_number": 15, "onset_of_direct_absorption_at_1_per_μm_eV": 3.07, "onset_above_band_gap_eV": 0.25, "onset_of_direct_absorption_at_10_per_μm_eV": 3.49, "direct_absorption_at_589_nm_per_μm": 0, "efficiency_of_an_ideal_solar_cell_0.5_μm_thick_by_direct_absorption_percent": 3.4}, "measured": ["Measured: refractive index 1.725 (powder, at 589 nm, along c, grain immersion in white light).", "Measured: refractive index 1.77 (powder, at 589 nm, in the basal plane, grain immersion in white light)."], "ground_state": {"method": "r²SCAN+rVV10", "program": "dft", "energy_above_hull_meV_per_atom": 6, "magnetic_order": "ferromagnetic"}, "notes_on_the_results": {"notes": ["Every transition is moved up by 1.48 eV, which makes the least direct gap 3.07 eV, as in HSE06. The band gap in HSE06 is 2.81 eV, and without a phonon or the flip of a spin nothing is absorbed between the two.", "The transition across r²SCAN+rVV10's least direct gap, at a point near k = (0.22, 0, 0.11), is forbidden or nearly so: its Kane energy 2|p|²/m is under 0.01 eV. No transition at that point up to 3.0 eV higher has a mean Kane energy of 1 eV.", "Up to 10 eV, the mean ε₂, smoothed by 0.1 eV, has peaks of 0.77 at 3.2 eV and 1.2 at 4.0 eV.", "Sunlight (AM1.5G) offers 3.0 mA/cm² above the band gap of 2.81 eV, of which a film 500 nm thick on a mirror, with no reflection at its front, absorbs 1.5 by direct transitions. With only the radiative loss of a perfect absorber with that gap, a film's efficiency would be 3.4%."]}, "run_times": {"this_property": ["HSE06 single point with band energies (42 atoms, 3×3×3 k-mesh, bands at 6 k-points, spin-polarised): 91 s on 16 vCPUs (Intel Xeon).", "r²SCAN+rVV10 single point with independent-particle optics (42 atoms, 96 k-points, 48-point k-mesh for the optics, 196 bands, k·p interpolation between the k-points, spin-polarised): 53 s on 16 vCPUs (Intel Xeon).", "r²SCAN+rVV10 single point with independent-particle optics (42 atoms, 96 k-points, 1 k-point for the optics, 57 empty bands, spin-polarised): 81 s on 16 vCPUs (Intel Xeon).", "Together these used 60 vCPU-minutes."]}}